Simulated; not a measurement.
{"formula": "Ba3(VO)2(PO4)4", "space_group": "P-1", "property": "point defect", "of": {"defect": "Ba vacancy", "site": ["Ba", "2i", 0.421, 0.7863, 0.412]}, "method": {"name": "r²SCAN supercell at one k-point, searched from several starting structures in PBEsol, corrected for its size, and set against HSE06's band edges", "program": "VASP 6.6.1, with our DFT code for the band edges and the permittivity, and pydefect 0.10.1 for the correction", "known_error": "This sort of defect wasn't checked systematically, but donors' levels deeper than 0.1 eV were 0.4 eV from measured ones on average, and anion vacancies' 0.6 eV, and localised holes were up to 0.8 eV too deep; formation energies were 0.5 eV off for Schottky and Frenkel pairs, nearly all in halides, and a like calculation of neutral oxygen vacancies was 0.8 eV off."}, "notes": ["Each charge's spin was chosen at a k-point that splits degenerate levels, and in PBEsol unless another came close there, so a higher one may be the true one. Only the nearest neighbours are listed, so longer bonds may be left out. In such a compound of V, HSE06's gap may be too wide as well as too narrow, and the levels' depths err with it. The edges' error also passes into the formation energies of charged states, and of those with a shallow or localised carrier.", "The remaining notes are on the crystal's structure and ground state.", "The gap in r²SCAN is typically 20 to 30% too narrow, by our tests."], "caution": "Some of these results are doubtful; see the notes after them.", "structure": {"cell": {"a": 4.747, "b": 8.826, "c": 9.494, "alpha": 89.07, "beta": 77.82, "gamma": 79.05}, "sites": [["Ba", "1a", 0, 0, 0], ["Ba", "2i", 0.421, 0.7863, 0.412], ["V", "2i", 0.2522, 0.5998, 0.7682], ["P", "2i", 0.1906, 0.6288, 0.1348], ["P", "2i", 0.2879, 0.1492, 0.2873], ["O", "2i", -0.0031, 0.7548, 0.2378], ["O", "2i", 0.0055, 0.2041, 0.2263], ["O", "2i", 0.0543, 0.4826, 0.1317], ["O", "2i", 0.2042, 0.1006, 0.4431], ["O", "2i", 0.2399, 0.5433, 0.6098], ["O", "2i", 0.2689, 0.6865, 0.9831], ["O", "2i", 0.4417, 0.2886, 0.2932], ["O", "2i", 0.4748, 0.575, 0.1959], ["O", "2i", 0.4717, 0.0162, 0.1895]], "relaxed_in": "r²SCAN", "starting_structure": "a guess, made by putting other elements into another crystal's structure, and relaxing or resizing it with learned potentials"}, "values": {"host_band_gap_eV": 3.22, "stable_charges": [2, -1, -2], "further_charges_may_be_stable": true, "transition_levels": [{"charges": "+2/-1", "above_valence_band_eV": 1.21, "below_conduction_band_eV": 2.01}, {"charges": "-1/-2", "above_valence_band_eV": 1.48, "below_conduction_band_eV": 1.74, "kind": "hole localised at the defect"}], "formation_energy_with_fermi_level_at_valence_band_top_eV": {"+2": 1.25, "+1": 2.62, "0": 4.2, "-1": 4.88, "-2": 6.36}, "formation_energy_with_fermi_level_in_mid_gap_eV": 3.14, "growth_for_these_energies": {"chemical_potentials_from_elements_at_0_K_eV": {"Ba": -7.28}, "in_equilibrium_with": ["solid Ba₂P₂O₇ from the Materials Project", "solid BaVO₂(PO₄) from the Materials Project", "solid BaV(PO₄)₂ from OQMD"]}, "unpaired_electrons": {"+2": 2, "-1": 1, "-2": 0}, "capture_of_a_carrier": {"charge_before": -1, "captures": "electron", "zero_phonon_line_eV": 1.74, "relaxation_energy_eV": 1.14, "mean_phonon_energy_meV": 73, "huang_rhys_factor": 15.6, "classical_barrier_to_nonradiative_capture_eV": 0.08, "emission_peak_if_radiative_eV": null, "emission_width_at_300_K_eV": null}}, "ground_state": {"method": "r²SCAN", "program": "our DFT code", "energy_above_hull_meV_per_atom": 0, "magnetic_order": "none"}, "notes_on_the_results": {"notes": ["Charges from +4 to −2 were calculated, in a supercell of 81 atoms whose images lie 10.8 Å apart. There, at one mean-value k-point, away from Γ, VASP relaxed 65 defect structures with PBEsol, and then, with r²SCAN, the best at each charge that the defect held. A relaxation stops, often at its first step in the second functional, once it is predicted to gain under 4 meV more in the first or 8 meV in the second, and that gain is counted. One that runs out of steps may have up to 50 meV left. The size correction (after Kumagai and Oba) uses a static permittivity of 8.5 to 15.4 by axis. Of two sites it is on the one that is lowest at a charge of −2, by 0.44 eV in PBEsol. Its other charges were started only there, and on another site its levels may differ.", "Aligned by the mean electrostatic potential, HSE06's valence-band top lies 0.78 eV below r²SCAN's, and its conduction-band bottom 0.48 eV above r²SCAN's, whose gap is 1.95 eV with the supercell's settings. Unless it is said below, a deep level stays put while those edges move, so its depth changes by that edge's shift.", "The level (+2/−1) takes more than one electron at once (negative U), and there the charge +1 lies 0.16 eV higher and 0 lies 0.53 eV higher. At the level (−1/−2) the hole is localised on a pair of O that were 2.49 Å apart. Its energy is taken from the orbital that it empties, in the distorted cell with that orbital filled, since r²SCAN would spread it out, and moves with the valence-band top from r²SCAN to HSE06.", "At a charge of −2, its 10 nearest O (at first 2.73 to 3.04 Å away) move by up to 0.4 Å outwards and 0.2 Å inwards. At a charge of +2, with two unpaired electrons and 96% of the atoms' spin on two O, one O atom nearby moves 1.1 Å towards the site, and then has 1 O at 1.22 Å, while 3 other O atoms move 0.5 to 0.8 Å. At a charge of −1 the defect has the localised hole. It is shared by two O, which close from 2.49 to 2.34 Å and hold 48% and 39% of its orbital.", "At a charge of 0 it or the atoms near it can rearrange, but the best such structure that was found misses being stable by 0.53 eV where it comes nearest: its 10 nearest O (at first 2.73 to 3.04 Å away) move by up to 0.4 Å outwards and 0.4 Å inwards, and two O have formed a bond of 1.42 Å.", "By these energies the crystal can't form from O₂ at 1000 K and 1 bar (−1.10 eV for O), so the growth that needs the least of that gas is taken, whether or not it is the best.", "At a charge of −1 the defect can capture an electron from the conduction-band bottom, which frees 1.74 eV. The atoms then move, by 3.4 amu^½ Å in mass-weighted distance, and give 1.14 eV to phonons, so the emission peaks at 0.60 eV. Of that relaxation, 0.39 eV is the correction for the cell's size, mostly for the ions' polarisation beyond it. The motion and its forces are only those within the cell. By the forces that set off that motion, the phonons' mean energy is 73 meV, and so the Huang–Rhys factor is 16. That makes the band 0.68 eV wide at half its height in the cold, and 0.72 eV at 300 K. The two states' parabolas cross 0.08 eV up, which is the classical barrier to capture without light. Any error in HSE06's gap passes into these energies. Stiff modes rule the phonons' mean energy, so the Huang–Rhys factor is a lower bound. By these energies so much of what the capture frees goes to phonons that it would hardly give light, so its peak and width are only for information. The electron is taken from its band's edge, though by this method it first traps itself in this crystal, by 0.70 eV, which would lower the zero-phonon line by as much. In our tests in GaN, this method's emission peaks were 0.15 to 0.9 eV too low.", "At a charge of +2 and 0 at least one starting structure didn't settle, or rearranged the whole cell, and is left out. At a charge of 0 or above, the vacancy's holes can bond the anions around it in many ways. So further starting structures brought those anions together, or moved one towards the empty site. The most promising new structures, if any, were also relaxed in r²SCAN, and count where it finds them clearly lower. A still lower one isn't ruled out.", "These further numbers aren't settled. A state at a charge of +3 isn't counted, since this method can't put a further, loosely held hole on the same footing as the trapped first one. If it is counted, then by r²SCAN's own states, at +4, +3, +2, +1, 0, −1 and −2, without the trapped one, (+3/+2) lies 0.56 eV above the valence-band top.", "By this method a hole also traps itself in the perfect crystal, by 0.83 eV, so no more than the rest of its depth binds it to the defect.", "With the Fermi level at the valence-band top, the formation energy is 2.78 eV at a charge of +4. By these runs that charge is never stable, and in a larger cell the defect may not keep it.", "With the Fermi level less than 0.04 eV below the conduction-band bottom its energy is below zero, so it would form until it had pushed the Fermi level back."]}, "run_times": {"this_property": ["Our DFT code, r²SCAN single point (27 atoms, 36 k-points): 8 s on 16 vCPUs (Intel Xeon).", "Our DFT code, HSE06 single point with band energies (27 atoms, 36 k-points, bands at 3 k-points): 7.8 min on 32 vCPUs (Intel Xeon).", "Our DFT code, r²SCAN single point with band energies (27 atoms, 63 k-points, bands at 4 k-points): 11 s on 16 vCPUs (Intel Xeon).", "Our DFT code, r²SCAN DFPT Γ-point phonons, permittivity and Born charges with their ground state (27 atoms, 48 k-points, further k-points of its own for the field's response): 2.3 min on 16 vCPUs (Intel Xeon).", "pydefect, finite-size charge corrections, 56 runs: 2 to 4 s each on 4 vCPUs, summing to 2.1 min.", "Its runs, timed or not, include those on the perfect crystal, and any on an element, but not those behind its hull of competing phases."]}}